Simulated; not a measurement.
{"formula": "Cu6Hg3As4S12", "space_group": "R3", "property": "point defect", "of": {"defect": "N on S's site", "site": ["S", "9b", 0.11, 0.3448, 0.7197]}, "method": {"name": "DD-RSH-CAM supercell at one k-point, with the atoms held where r²SCAN left them after a search in PBEsol, and corrected for its size", "program": "VASP 6.6.1, with our DFT code for the band gap and the permittivities, and pydefect 0.10.1 for the correction", "known_error": "Four deep acceptors' levels were 0.4 to 1.2 eV deeper than measured."}, "notes": ["Only the nearest neighbours are listed, so longer bonds may be left out.", "The remaining notes are on the crystal's structure and ground state.", "r²SCAN puts Cu's and Ag's filled d levels too high, so such a compound's gap is typically 0.6 to 1.1 eV too narrow, and can close."], "caution": "Some of these results are doubtful; see the notes after them.", "structure": {"cell": {"a": 13.78, "c": 9.332}, "sites": [["Cu", "9b", 0.0347, 0.5964, 0], ["Cu", "9b", 0.0515, 0.1551, 0.6728], ["Hg", "9b", 0.109, 0.3638, 0.9971], ["As", "3a", 0, 0, 0.3093], ["As", "9b", 0.1698, 0.1164, 0.9906], ["S", "9b", 0.0386, 0.6099, 0.754], ["S", "9b", 0.0588, 0.1665, 0.4266], ["S", "9b", 0.11, 0.3448, 0.7197], ["S", "9b", 0.1933, 0.1295, 0.7486]], "relaxed_in": "r²SCAN", "starting_structure": "a measured one from the Crystallography Open Database"}, "values": {"host_band_gap_eV": 1.51, "stable_charges": [0, -1], "transition_levels": [{"charges": "0/-1", "above_valence_band_eV": 0.7, "below_conduction_band_eV": 0.81}]}, "ground_state": {"method": "r²SCAN", "program": "our DFT code", "energy_above_hull_meV_per_atom": 29, "magnetic_order": "none"}, "notes_on_the_results": {"notes": ["Those differ slightly, which adds to the error of any difference between the runs, and can by itself fail a check.", "Charges from +1 to −1 were calculated, in a supercell of 50 atoms whose images lie 10.1 Å apart. There, at one mean-value k-point, away from Γ, VASP relaxed twelve defect structures with PBEsol, and then, with r²SCAN, the best at each charge that the defect held. A relaxation stops, often at its first step in the second functional, once it is predicted to gain under 4 meV more in the first or 8 meV in the second, and that gain is counted. One that runs out of steps may have up to 50 meV left. The size correction (after Kumagai and Oba) uses a static permittivity of 15.3 to 15.5 by axis, from our DFT code's perturbation theory with r²SCAN. That functional gives this crystal a direct gap of only 0.53 eV, so the permittivity is a rough one, from a coarse k-mesh that avoids the points of high symmetry. Of three sites it is on the one that is lowest at a charge of −1, by 0.16 and 0.18 eV in PBEsol. Its other charges were started only there, and on another site its levels may differ. Of the four sites that S has, only three were calculated.", "VASP then ran DD-RSH-CAM on three of the defect's structures and on the perfect cell, with the atoms held. Those are the states that were stable in r²SCAN or might become so, and the hybrid hasn't tested any other charge. The valence-band top is the perfect cell's highest level, moved by r²SCAN's step from its k-point to the true top, and the gap of 1.5 eV is DD-RSH-CAM's by our DFT code. These values leave out spin–orbit coupling, which hardly changes the ground state's gap. DD-RSH-CAM's share of exact exchange falls from 100% at short range to 9% at long range, which is the inverse of the crystal's electronic permittivity, and is half way between at 0.4 Å. In our tests DD-RSH-CAM gives Cu₂O its measured gap, but makes those of CuCl, CuBr and CuI 0.5 to 0.8 eV too wide.", "As the Fermi level rises through the gap, the defect's charge goes from 0 to −1. (0/−1) lies 0.70 eV above the valence-band top and 0.81 eV below the conduction-band bottom. No positive state was found to be stable in the gap.", "Counting from the valence-band top, the study from r²SCAN's energies, in HSE06's gap of 1.2 eV, has (0/−1) shallow, about 0.041 eV from the valence-band top by a hydrogen-like model.", "At a charge of −1, it has 1 As at 1.83 Å, 1 Cu at 2.02 Å and 2 Hg at 2.28 Å, where S had 1 As at 2.30 Å, 1 Cu at 2.36 Å and 2 Hg at 2.59 Å. At a charge of 0, with one unpaired electron and 88% of the atoms' spin on one Cu, it has 1 As at 1.84 Å, 1 Cu at 2.02 Å and 2 Hg at 2.29 Å, where S had 1 As at 2.30 Å, 1 Cu at 2.36 Å and 2 Hg at 2.59 Å.", "At a charge of 0, DD-RSH-CAM leaves a force of 1.2 eV/Å, net of any in the perfect cell, on an atom, so that state might gain up to some tenths of an eV by relaxing."]}, "run_times": {"this_property": ["Our DFT code, r²SCAN DFPT permittivity and Born charges with their ground state (25 atoms, 100 k-points, further k-points of its own for the field's response): 3.4 min on 16 vCPUs (AMD EPYC).", "Our DFT code, RPA@r²SCAN dielectric matrix at one q-point with its ground state (25 atoms, 1 k-point, 2,134 empty bands, 100 eV screening cutoff): 28 s on 16 vCPUs (AMD EPYC).", "Our DFT code, DD-RSH-CAM single point (25 atoms, 28 k-points): 5.5 min on 16 vCPUs (AMD EPYC).", "Our DFT code, DD-RSH-CAM's screened stand-in single point with band energies (25 atoms, 28 k-points, bands at 2 k-points): 6.5 min on 16 vCPUs (AMD EPYC).", "Our DFT code, HSE06 single point with band energies (25 atoms, 28 k-points, bands at 2 k-points): 4.8 min on 16 vCPUs (AMD EPYC).", "Our DFT code, r²SCAN single point with band energies (25 atoms, 54 k-points, bands at 4 k-points): 15 s on 16 vCPUs (AMD EPYC).", "Our DFT code, r²SCAN DFPT permittivity and Born charges with their ground state (25 atoms, 3×3×3 k-mesh): 11 min on 16 vCPUs (AMD EPYC).", "Our DFT code, r²SCAN DFPT Γ-point phonons with their ground state (25 atoms, 3×3×3 k-mesh): 2.9 min on 16 vCPUs (AMD EPYC).", "pydefect, finite-size charge corrections, 13 runs: 2 to 3 s each on 4 vCPUs, summing to 29 s.", "Its runs, timed or not, include those on the perfect crystal, and the semilocal search for the defect's structures."]}}